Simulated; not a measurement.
{"formula": "FeSb2S4", "space_group": "Pnma", "property": "relaxed structure and ground state", "method": {"name": "BLYP", "program": "dft", "in_general": "The crystal is relaxed with density functional theory in a plane-wave PAW code, using BLYP, a GGA functional, with spin. DFT starts from a learned potential's guess (PET-MAD or PET-OMat) where that lies near the starting structure, and from the starting structure too where the guess goes far. A few collinear magnetic orders are tried wherever a moment survives, and the relaxation keeps the starting symmetry unless such an order lowers it. All this is at 0 K, for perfectly ordered crystals, without zero-point energy, spin–orbit coupling, a Hubbard U or long-range dispersion forces.", "caveats": ["The ground state's runs didn't search the filling of the open d or f shell, so a state of lower energy, perhaps with a gap, may have been missed."]}, "structure": {"cell": {"a": 12.44, "b": 3.98, "c": 22.373}, "sites": [["Fe", "4c", 0.005, 0.25, 0.2186], ["Sb", "4c", 0.2547, 0.25, 0.7278], ["Sb", "4c", 0.3942, 0.25, 0.5454], ["S", "4c", 0.0548, -0.25, 0.2674], ["S", "4c", 0.1835, -0.25, 0.7934], ["S", "4c", 0.0935, 0.25, -0.0441], ["S", "4c", 0.39, -0.25, 0.6342]], "relaxed_in": "BLYP", "starting_structure": "a measured one from the Crystallography Open Database", "before_relaxation": {"space_group": "Pnma", "cell": {"a": 11.401, "b": 3.758, "c": 14.148}, "sites": [["Fe", "4c", 0.1834, 0.25, 0.1652], ["Sb", "4c", 0.0388, 0.25, 0.6145], ["Sb", "4c", 0.3554, 0.25, 0.4371], ["S", "4c", 0.078, 0.25, 0.3158], ["S", "4c", 0.1955, 0.25, 0.7298], ["S", "4c", 0.2764, 0.25, 0.0055], ["S", "4c", 0.4506, 0.25, 0.5954]]}}, "values": {"volume_Å3_per_atom": 39.56, "density_g_per_cm3": 2.56, "formation_energy_eV_per_atom": -0.235, "band_gap_eV": 0.0, "magnetic_order": "antiferromagnetic", "net_spin_moment_μB_per_formula_unit": 0.0, "largest_atomic_spin_moment_μB": 3.0}, "measured": ["The calculation began from the structure of COD 9011372 (Lemoine et al., Acta Crystallographica C, 1991, doi:10.1107/S0108270190012124)."], "notes_on_the_results": {"notes": ["Relaxed FeSb₂S₄: space group Pnma, 28 atoms in the primitive cell, 39.56 Å³ per atom, 2.56 g/cm³", "Neighbours: Fe has 4 S (1 at 2.30, 2 at 2.35 and 1 at 2.36 Å) [FeS₄ tetrahedron, angles 103 to 118°]. Sb1 has 3 S (1 at 2.53 and 2 at 2.63 Å) [SbS₃ trigonal pyramid]. Sb2 has 5 S (1 at 2.48, 2 at 2.81 and 2 at 2.83 Å) [SbS₅ square pyramid]. S1 has 2 Fe at 2.35 Å and 1 Sb at 2.53 Å. S2 and S4 have 1 Fe at 2.30 to 2.36 Å and 2 Sb at 2.63 to 2.81 Å. S3 has 3 Sb (1 at 2.48 and 2 at 2.83 Å). The shortest Fe–Sb distance is 3.60 Å, Sb–Sb 3.88 Å and Fe–Fe 3.98 Å.", "DFT ends in this structure from a learned potential's guess, which lay near the starting structure.", "Formation energy: −0.235 eV per atom, from ferromagnetic bcc Fe (space group Im-3m), rhombohedral Sb (space group R-3m) and orthorhombic S₈ (space group Fddd).", "Magnetism: antiferromagnetic, with no net moment. Spins are opposed in all of the Fe–Fe pairs at 3.98 Å. The spins form (210) layers 1.7 Å apart, two up and two down. The moments within atomic spheres, whose radii are about 0.4 of each atom's shortest bond and so grow with it, are Fe ±3.00, S2 ±0.04, S4 ±0.09 μB.", "This is the lowest state found from 22 collinear starts. On one structure close to the final one, rougher runs with fewer k-points give the states these energies in meV per Fe, by the share of Fe–Fe pairs that are opposed: this order (all at 3.98 Å, all at 6.38 Å and half at 9.98 Å), −106; all at 3.98 Å, half at 6.38 Å and half at 9.98 Å, −98; all at 3.98 Å, none at 6.38 Å and half at 9.98 Å, −92; none at 3.98 Å, none at 6.38 Å and all at 9.98 Å, −2.2; parallel, 0. With each relaxed and with the full k-points, this state lies 85 meV per Fe below parallel spins. The list leaves out further states, from +1.7 up.", "Band gap (BLYP): none, or under 0.05 eV. Its Fermi level lies about 0.2 eV above a gap of about 0.4 eV, with 8 electrons between them for every 56 atoms. The density of states at the Fermi level, averaged over about 0.1 eV, is 0.55 per eV per atom."]}, "run_times": {"this_calculation": ["The learned potential PET-OMat, first guess at the structure, which DFT may not use (28 atoms): 8 s on 4 vCPUs (Intel Xeon).", "BLYP single point, 2 runs (28 atoms): 16 s (60 k-points, light settings) and 30 s (20 k-points, spin-polarised) on 4 vCPUs (AMD EPYC).", "BLYP single point, 26 runs (spin-polarised, light settings): from 11 s (28 atoms, 60 k-points) to 47 s (56 atoms, 45 k-points) on 16 vCPUs, summing to 9.6 min.", "BLYP relaxation, 9 runs (spin-polarised): from 39 s (28 atoms, 120 k-points, 2 steps) to 5.6 min (56 atoms, 16 k-points, 31 steps) on 16 vCPUs, summing to 22 min.", "BLYP single point (28 atoms, 48 k-points, spin-polarised, light settings): 63 s on 16 vCPUs (AMD EPYC).", "BLYP single point with band energies (56 atoms, 48 k-points, bands at 41 k-points, spin-polarised): 3.5 min on 16 vCPUs (Intel Xeon).", "Together these used 9.6 vCPU-hours."]}}